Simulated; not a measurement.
{"subject": "Segregation of In to the coincidence interface of Cu(111) with Al-terminated wurtzite AlN(0001)", "series": ["Guests at the coincidence interface of Cu(111) with Al-terminated wurtzite AlN(0001), in which the guest changes", "In at the interfaces of Cu (fcc), in which the other material or the faces that meet changes"], "method": "Plane-wave PAW r²SCAN, at a cutoff of 510 eV, with no spin–orbit coupling, zero-point energy or entropy. The periodic cell has 163 sites and one guest for every 0.72 nm² of the interface, 9.1 Å from its images. Its size is fixed, and its second interface, whose atoms are held, is 14.5 Å away across the Cu. The learned potential PET-MAD proposed forms at the interface from 25 starts. r²SCAN relaxed 7 of those forms, mostly the likeliest to be lowest. The perfect crystal, in a cell of 108 sites, was searched likewise. The starts had the guest both on sites and in holes, and an atom that it replaces goes to the perfect crystal. A guest beside a vacancy wasn't tried, and a large one may lie lower there. Nor was it tried on the sites of the AlN or inside that, where it may lie lower. Relaxations ran to 0.015 eV/Å, looser than the program's default, on 6 k-points with a Gaussian smearing of 0.25 eV. Each energy is a single point on 34 k-points, at a smearing of 0.15 eV, with a search for lower electronic states, extrapolated to no smearing. In those the program solves a few k-points and interpolates to the rest, which isn't its default, and the search's trials take a coarser mesh. The other cells' meshes are about as dense. The other methods are such single points on r²SCAN's lowest structures, scaled to their own volume of Cu: PBEsol (480 eV, lengths × 0.9964) and RPBE (480 eV, lengths × 1.0269). Neighbours are an element's atoms up to 1.25 times as far as its nearest. A segregation energy is a form's energy less that of the guest's lowest form in the perfect crystal, so a negative one means that the interface binds it. Whether the guest would dissolve or precipitate isn't tested.", "known_errors": "In our tests on 6 cases at interfaces, twice the area moved the lowest segregation energy by 0.04 eV on average (8% of the mean size, and at most 0.11 eV), and the change in the work of separation by 0.07 eV on average (8% of the mean size, and at most 0.18 eV). Harder searches on other potentials found a form over 0.05 eV lower, in the bulk or at the interface, in none of 20 random cases, and on the faces in 4 of 20. None of those tests had a compound wire or SiO2. ", "lab_check": "Too few measurements could be compared to pass or fail our segregation energies at interfaces. Against the only one, a loosely measured enthalpy at Al's interface with Al₂O₃, r²SCAN bound the guest too weakly, by 57% of the measured size.", "clean_interface": {"method": "r²SCAN", "surface_cells_of_wire_and_partner": [13, 9], "angle_between_their_shortest_lattice_vectors_deg": 13.9, "wire_strain_percent": 0, "partner_principal_strains_percent": [-2.2, -2.2], "wire_thickness_A": 14.5, "partner_thickness_A": 10.4, "wire_atoms_in_a_full_layer": 13, "wire_atoms_added_at_the_interface": 0, "wires_outer_layers": [{"atoms": 13, "spacing_from_the_partners_first_layer_A": 2.35}], "pairs_across_the_interface": {"Cu-Al": {"shortest_A": 2.49, "within_3.04_A": {"pairs_per_nm2": 26.4, "mean_A": 2.69}}, "Cu-N": {"shortest_A": 2.97}}, "work_of_separation_J_m2": 3.15, "work_of_parting_one_layer_within_the_wire_J_m2": 2.78, "found_by": "learned potentials' searches over translations and the number of the wire's atoms, with the lowest forms relaxed in r²SCAN. The orientation and termination were chosen, and the interface was kept sharp."}, "in_the_perfect_crystal": [{"form": "in place of Cu", "r²SCAN": {"site_without_the_guest": {"neighbours": "12 Cu at a mean 2.53 Å", "Voronoi_volume_A3": 11.4}, "guest_to_neighbours_A": {"Cu": [2.61, 2.62, 2.62, 2.62, 2.62, 2.62, 2.62, 2.62, 2.62, 2.62, 2.62, 2.62]}, "guest_Voronoi_volume_A3": 12.7, "largest_move_of_the_host_A": 0.09, "guest_Bader_charge_e": 0.41}}], "at_the_interface": [{"form": "in place of Cu, 1.1 Å from the plane", "such_places_per_nm2": 4.17, "r²SCAN": {"site_without_the_guest": {"neighbours": "9 Cu at a mean 2.55 Å, 3 Al at a mean 2.90 Å and 1 N at a mean 2.97 Å", "Voronoi_volume_A3": 12.8}, "guest_to_neighbours_A": {"Cu": [2.6, 2.61, 2.61, 2.62, 2.62, 2.62, 2.65, 2.66, 2.66], "Al": [2.86, 2.93, 3.24], "N": [3.02]}, "guest_Voronoi_volume_A3": 14.0, "largest_move_of_the_host_A": 0.13, "guest_Bader_charge_e": 0.06, "segregation_energy_eV": -0.23}}, {"form": "in place of Cu, 1.1 Å from the plane (the roomiest site)", "such_places_per_nm2": 4.17, "r²SCAN": {"site_without_the_guest": {"neighbours": "9 Cu at a mean 2.55 Å, 3 Al at a mean 2.93 Å and 3 N at a mean 3.48 Å", "Voronoi_volume_A3": 12.8}, "guest_to_neighbours_A": {"Cu": [2.6, 2.61, 2.61, 2.62, 2.62, 2.63, 2.64, 2.65, 2.66], "Al": [2.87, 2.94, 3.25], "N": [3.28, 3.6, 3.67]}, "guest_Voronoi_volume_A3": 14.1, "largest_move_of_the_host_A": 0.13, "guest_Bader_charge_e": 0.01, "segregation_energy_eV": -0.22}}, {"form": "in place of Cu, 1.2 Å from the plane", "such_places_per_nm2": 4.17, "r²SCAN": {"site_without_the_guest": {"neighbours": "9 Cu at a mean 2.53 Å, 1 Al at a mean 2.55 Å and 4 N at a mean 3.72 Å", "Voronoi_volume_A3": 12.7}, "guest_to_neighbours_A": {"Cu": [2.59, 2.6, 2.61, 2.63, 2.63, 2.63, 2.63, 2.63, 2.65], "Al": [2.74, 3.2], "N": [3.31, 3.53, 3.97, 4.1]}, "guest_Voronoi_volume_A3": 14.2, "largest_move_of_the_host_A": 0.19, "guest_Bader_charge_e": -0.02, "segregation_energy_eV": -0.18}}, {"form": "in place of Cu, 1.2 Å from the plane", "such_places_per_nm2": 4.17, "r²SCAN": {"site_without_the_guest": {"neighbours": "9 Cu at a mean 2.53 Å, 1 Al at a mean 2.54 Å and 3 N at a mean 3.60 Å", "Voronoi_volume_A3": 12.6}, "guest_to_neighbours_A": {"Cu": [2.59, 2.6, 2.6, 2.62, 2.62, 2.63, 2.64, 2.65, 2.66], "Al": [2.73, 3.2], "N": [3.17, 3.74]}, "guest_Voronoi_volume_A3": 14.1, "largest_move_of_the_host_A": 0.2, "guest_Bader_charge_e": 0.0, "segregation_energy_eV": -0.18}}, {"form": "in place of Cu, 1.3 Å from the plane", "such_places_per_nm2": 1.39, "r²SCAN": {"site_without_the_guest": {"neighbours": "9 Cu at a mean 2.51 Å and 1 Al at a mean 2.49 Å", "Voronoi_volume_A3": 12.3}, "guest_to_neighbours_A": {"Cu": [2.6, 2.61, 2.61, 2.62, 2.62, 2.62, 2.62, 2.62, 2.63], "Al": [2.69], "N": [3.56, 3.58, 3.59]}, "guest_Voronoi_volume_A3": 14.3, "largest_move_of_the_host_A": 0.27, "guest_Bader_charge_e": -0.02, "segregation_energy_eV": -0.13}}, {"form": "in place of Cu, 3.2 Å from the plane", "such_places_per_nm2": 1.39, "r²SCAN": {"site_without_the_guest": {"neighbours": "12 Cu at a mean 2.55 Å", "Voronoi_volume_A3": 11.7}, "guest_to_neighbours_A": {"Cu": [2.6, 2.6, 2.61, 2.61, 2.61, 2.61, 2.65, 2.66, 2.66, 2.68, 2.68, 2.68]}, "guest_Voronoi_volume_A3": 12.9, "largest_move_of_the_host_A": 0.15, "guest_Bader_charge_e": 0.42, "segregation_energy_eV": -0.12}}, {"form": "in place of Cu, 3.3 Å from the plane (the tightest site)", "such_places_per_nm2": 4.17, "r²SCAN": {"site_without_the_guest": {"neighbours": "12 Cu at a mean 2.52 Å", "Voronoi_volume_A3": 11.4}, "guest_to_neighbours_A": {"Cu": [2.6, 2.6, 2.6, 2.6, 2.6, 2.6, 2.61, 2.62, 2.62, 2.62, 2.63, 2.65]}, "guest_Voronoi_volume_A3": 12.6, "largest_move_of_the_host_A": 0.15, "guest_Bader_charge_e": 0.4, "segregation_energy_eV": 0.11}}], "lowest_form": {"segregation_energy_eV": {"r²SCAN": -0.23, "PBEsol": -0.17, "RPBE": -0.23}, "agreement": "The methods agree on the sign. In r²SCAN, PBEsol and RPBE the interface binds the guest. They span 0.06 eV, or 26% of the largest."}, "cohesion": {"method": "The cell is parted between its two materials by 13 Å of vacuum, with a dipole correction, and relaxed. The change in the work of separation is the guest's energy on the faces less that in its lowest form at the interface (Rice and Wang's measure), so a positive one strengthens it and a negative one embrittles it. This is ideal brittle parting, with no plasticity, and it matters only as far as the guest gathers there. r²SCAN relaxed 5 of the potential's forms on the faces. The two materials stay joined at the cell's second interface.", "lab_check": "This sort missed its lab check, of the sign of a guest's effect on adhesion. With the guest in the lowest form that counted on either face, r²SCAN (in some cases r²SCAN+rVV10) had the right sign in 12 of 13 cases where it lowers a measured adhesion, and in 6 of 11 where it raises one (3 of 11 before we found values on oxides' faces unsound, and stopped counting them). With the guest kept on the wire's face those were 9 of 13 and 9 of 11. Most of the measurements are loose, and a bare face can be far more reactive than a real one.", "doubts": ["Some of these results are doubtful; see the notes after them."], "with_the_guest_on_the_face_of_the_wire": {"form": "in place of Cu, 0.7 Å beyond the outermost plane of the face of Cu", "r²SCAN": {"site_without_the_guest": {"neighbours": "9 Cu at a mean 2.52 Å"}, "guest_off_that_site_A": 0.67, "guest_to_neighbours_A": {"Cu": [2.65, 2.65, 2.65, 2.65, 2.65, 2.65, 3.07, 3.07, 3.07]}, "largest_move_of_the_host_A": 0.07, "guest_Bader_charge_e": 0.33, "change_in_work_function_eV": -0.11, "segregation_energy_eV": -1.23}, "change_in_work_of_separation_eV_per_guest": {"r²SCAN": -1.0, "PBEsol": -1.02, "RPBE": -0.78}, "at_this_coverage": {"r²SCAN": {"J_m2": -0.22, "percent_of_the_clean_work": -7.1}}, "agreement": "The methods agree on the sign. In r²SCAN, PBEsol and RPBE it lowers the work of separation of the interface. They span 0.24 eV, or 24% of the largest."}, "with_the_guest_on_the_face_of_the_other_material": {"form": "added, 2.0 Å beyond the outermost plane of the face of AlN", "r²SCAN": {"guest_to_neighbours_A": {"Al": [2.69, 2.7, 2.72], "N": [2.81]}, "largest_move_of_the_host_A": 0.32, "guest_Bader_charge_e": -0.81, "change_in_work_function_eV": -0.87, "segregation_energy_eV": -0.69}, "change_in_work_of_separation_eV_per_guest": {"r²SCAN": -0.47, "PBEsol": -0.66, "RPBE": -0.67}, "at_this_coverage": {"r²SCAN": {"J_m2": -0.1, "percent_of_the_clean_work": -3.3}}, "agreement": "The methods agree on the sign. In r²SCAN, PBEsol and RPBE it lowers the work of this parting, which isn't the easiest. They span 0.20 eV, or 30% of the largest."}, "notes_on_the_results": {"doubts": ["In r²SCAN, PBEsol and RPBE, on the faces, the cell without the guest is magnetic, and the guest can change its moments.", "The clean Cu parts more easily within itself, so this isn't where the joint would break, and its own atoms may also gain by staying on the other face."]}}, "structure": {"about": "The lowest form at the interface, relaxed in r²SCAN, in Å, from the guest outwards. The interface is normal to z.", "cell": [[8.849, 2.19, 0.0], [-6.321, 6.569, 0.0], [0.0, 0.0, 24.834]], "atoms": "In 0.00 0.00 0.00; Cu 2.60 0.02 -0.02; Cu 1.29 -2.26 -0.05; Cu 1.30 2.26 -0.07; Cu -2.62 0.00 0.05; Cu -1.32 2.26 0.06; Cu -1.31 -2.27 -0.09; Cu -1.31 0.76 -2.18; Cu 1.28 0.75 -2.20; Cu -0.01 -1.49 -2.21; Al -1.31 0.78 2.42; Al 0.83 -1.45 2.40; N 0.40 0.27 2.99; Al 1.69 1.48 2.34; Cu 2.52 -1.45 -2.14; Cu -2.54 -1.45 -2.12; Cu -0.03 2.92 -2.14; Al -2.15 -2.16 2.31; N -2.56 -0.46 3.00; N -0.46 -2.65 2.98; N -1.71 2.48 3.00; N 2.52 -1.91 2.99; Al -0.45 3.67 2.31; Cu 3.79 -2.18 0.00; Cu -3.81 2.18 -0.07; Cu 3.79 0.74 -2.15; Cu -3.80 0.74 -2.14; Cu 1.26 -3.64 -2.18; Cu -2.55 2.94 -2.12; Cu 2.52 2.92 -2.19; Cu -1.29 -3.66 -2.19; Cu -1.28 -0.72 -4.22; Cu 1.26 -0.73 -4.23; Cu -0.01 1.47 -4.22; Al 3.77 -0.70 2.30; N 1.24 3.19 2.97; N 3.36 1.00 2.98; Al -4.23 0.04 2.31; Al 0.40 0.27 4.89; Cu 5.06 0.01 0.00; Al -3.38 2.97 2.31; Cu -5.08 0.02 -0.09; Cu -2.55 1.49 -4.21; Cu 2.53 1.47 -4.23; Cu -0.02 -2.92 -4.24; Al -2.56 -0.46 4.89; Al -0.45 -2.65 4.89; Cu 5.04 -1.44 -2.14; N -1.29 0.76 5.49; Cu 2.52 -2.90 -4.21; Cu 3.78 -0.72 -4.20; Cu -3.80 -0.71 -4.20; Cu -2.55 -2.90 -4.20; Cu -1.28 3.66 -4.19; Cu 1.25 3.65 -4.22; N 0.82 -1.43 5.49; Al -1.71 2.47 4.90; N -4.65 1.74 2.97; Al 2.52 -1.92 4.89; N 1.67 1.49 5.49; Al 1.24 3.19 4.88; Al 3.35 1.00 4.88; Cu -0.01 0.02 -6.27; N -2.13 -2.16 5.50; N 5.45 -1.19 2.97; N -0.44 3.68 5.50; Cu 6.31 -2.19 -0.09; Cu -6.33 2.19 -0.17; N 3.77 -0.70 5.50; Cu -5.07 1.47 -4.22; Cu 2.52 0.01 -6.27; Cu 1.25 -2.18 -6.28; Cu -2.54 0.02 -6.27; Cu -1.28 2.21 -6.26; Cu -1.28 -2.17 -6.28; Cu 1.25 2.20 -6.28; N -4.24 0.03 5.50; Al -4.65 1.74 4.87; N -3.39 2.95 5.50; Al -6.34 2.22 2.32; Al 5.46 -1.19 4.87; Al -1.28 0.76 7.39; Al 0.83 -1.43 7.40; Cu 3.78 -2.17 -6.26; Cu -3.81 2.21 -6.27; Al 1.67 1.49 7.39; Al -2.13 -2.16 7.40; N 0.40 0.27 8.01; Cu 5.04 0.02 -6.26; Cu -5.07 0.02 -6.28; Al -0.44 3.68 7.40; Al 3.77 -0.70 7.39; N -2.55 -0.45 8.01; N -0.44 -2.64 7.98; Cu -1.28 0.75 -8.31; Cu 1.26 0.75 -8.32; Cu -0.01 -1.44 -8.33; Al -4.24 0.03 7.40; N -1.70 2.46 8.01; N 2.52 -1.91 8.01; Al -3.39 2.95 7.40; N -6.34 2.22 5.48; N 1.24 3.19 7.98; N 3.35 1.00 8.01; Cu 2.51 -1.44 -8.32; Cu -2.55 -1.45 -8.32; Cu -0.01 2.95 -8.32; Cu 6.31 -2.17 -6.26; Cu 3.78 0.75 -8.32; Cu 1.25 -3.63 -8.34; Cu -2.55 2.95 -8.32; Cu -3.81 0.75 -8.33; Cu -1.28 -3.63 -8.34; Cu -6.34 2.20 -6.29; Cu 2.52 2.94 -8.35; N -4.65 1.73 7.99; N 5.45 -1.18 8.01; Cu 5.04 -1.44 -8.32; Al 0.40 0.28 9.91; Al -6.34 2.22 7.39; Al -2.54 -0.45 9.91; Al -0.44 -2.65 9.89; Al -1.71 2.46 9.91; Al 2.51 -1.92 9.91; Cu -1.29 -0.72 -10.35; Cu 0.01 1.49 -10.35; Al 1.25 3.20 9.89; Cu 1.25 -0.68 -10.39; Al 3.35 1.01 9.91; N 0.83 -1.43 10.49; N -1.28 0.76 10.60; N 1.66 1.49 10.50; Cu -2.56 1.51 -10.35; Cu 2.56 1.50 -10.40; Cu -0.04 -2.89 -10.43; N -2.12 -2.16 10.50; Al -4.66 1.73 9.89; Cu 3.78 -0.70 -10.38; Cu 2.48 -2.85 -10.40; Cu -3.79 -0.71 -10.38; Cu -1.30 3.67 -10.38; Cu -2.56 -2.94 -10.40; Cu 1.26 3.66 -10.43; N -0.44 3.68 10.49; N 3.77 -0.70 10.58; N -4.23 0.03 10.49; Al 5.46 -1.18 9.91; N -3.39 2.94 10.50; Cu -5.06 1.51 -10.43; Cu -0.09 0.01 -12.36; N -6.34 2.22 10.42; Cu 1.13 -2.07 12.38; Cu -1.22 2.17 -12.36; Cu -2.53 0.11 -12.36; Cu 1.34 2.09 12.40; Cu 2.54 0.00 12.39; Cu -1.44 -2.18 12.40; Cu 3.78 -2.12 12.39; Cu -3.75 2.37 12.40; Cu -4.94 0.09 12.38; Cu 5.00 0.02 12.39; Cu 6.29 -2.30 12.38; Cu -6.34 2.22 12.38"}, "run_times": ["relaxations with the learned potential PET-MAD, which propose the guest's sites, 3 runs (108 to 163 atoms): 190 to 368 s each on 16 vCPUs (AMD EPYC, Intel Xeon).", "r²SCAN relaxation, 13 runs (108 to 163 atoms): 95 to 1,113 s each on 8 vCPUs (AMD EPYC, AMD EPYC 9755, Intel Xeon).", "r²SCAN single point, with a search for lower electronic states, in the DFT code (108 atoms): 36 s on one H200.", "r²SCAN single point, with a search for lower electronic states, in the DFT code, 9 runs (108 to 163 atoms): 502 to 3,370 s each on 16 vCPUs (AMD EPYC, AMD EPYC 9755, Intel Xeon).", "PBEsol stresses of the perfect crystal, for its lattice, in the DFT code (1 atoms): 4 s on 16 vCPUs (AMD EPYC).", "PBEsol single point, with a search for lower electronic states, in the DFT code, 2 runs (108 atoms): 22 to 24 s each on one H200.", "RPBE stresses of the perfect crystal, for its lattice, in the DFT code (1 atoms): 5 s on 16 vCPUs (AMD EPYC).", "RPBE single point, with a search for lower electronic states, in the DFT code (108 atoms): 25 s on one H200.", "RPBE single point, with a search for lower electronic states, in the DFT code, 4 runs (108 to 164 atoms): 30 to 105 s each on one H100.", "PBEsol single point, with a search for lower electronic states, in the DFT code, 2 runs (163 atoms): 489 to 1,280 s each on 16 vCPUs (AMD EPYC, Intel Xeon).", "RPBE single point, with a search for lower electronic states, in the DFT code, 2 runs (163 atoms): 796 to 854 s each on 16 vCPUs (Intel Xeon).", "r²SCAN relaxation, 2 runs (163 atoms): 31 s each on one H100.", "r²SCAN relaxation, 5 runs (163 to 164 atoms): 1,436 to 7,050 s each on 16 vCPUs (AMD EPYC, Intel Xeon).", "r²SCAN single point, with a search for lower electronic states, in the DFT code, 3 runs (163 to 164 atoms): 97 to 138 s each on one H100.", "PBEsol single point, with a search for lower electronic states, in the DFT code, 3 runs (163 to 164 atoms): 54 to 91 s each on one H100."]}